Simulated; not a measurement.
{"formula": "SrMgAu", "space_group": "Pnma", "property": "plasma frequency and Fermi velocity", "method": {"name": "r²SCAN", "program": "The DFT code and BoltzTraP2 26.3.1", "known_error": "In our tests on 28 metals, its plasma frequencies missed the measured ones by 13% in the median and were mostly too high, most of all in the magnets Fe and FeSn, at 1.7 and 2.6 times the measured."}, "notes": ["BoltzTraP2 interpolated the bands from 792 irreducible k-points. The sums over the Fermi surface are at 300 K, without spin–orbit coupling. The plasma frequency is Drude's, unscreened. All electrons are taken to have one mean free path λ, which isn't calculated. Correlations that make electrons heavier are left out."], "structure": {"cell": {"a": 7.726, "b": 4.573, "c": 8.926}, "sites": [["Sr", "4c", 0.0345, 0.25, 0.1768], ["Mg", "4c", 0.1347, 0.25, 0.559], ["Au", "4c", 0.2753, 0.25, 0.8788]], "relaxed_in": "r²SCAN", "starting_structure": "a calculated one from the Materials Cloud three-dimensional crystals database, as copied in the data set Massive Atomic Diversity"}, "values": {"plasma_frequency_eV": 3.82, "rms_fermi_velocity_1e5_m_per_s": 5.07, "resistivity_times_mean_free_path_1e-16_ohm_m2": 19.1, "lowest_plasma_frequency_eV": 3.35, "highest_plasma_frequency_eV": 4.25, "resistivity_times_mean_free_path_along_best_axis_1e-16_ohm_m2": 14.9, "resistivity_times_mean_free_path_along_worst_axis_1e-16_ohm_m2": 26.3}, "ground_state": {"method": "r²SCAN", "program": "dft", "energy_above_hull_meV_per_atom": 0, "magnetic_order": "none"}, "notes_on_the_results": {"notes": ["The plasma frequency is 4.25 eV along b, 3.82 along a and 3.35 along c, with a root mean square of 3.82.", "The resistivity times λ is 14.9 × 10⁻¹⁶ Ω m² along b, 19.2 along a and 26.3 along c, with a harmonic mean of 19.1."]}, "run_times": {"this_property": ["r²SCAN single point with band energies, 7 runs (12 atoms, 144 k-points): from 10 s (bands at 54 k-points) to 58 s (bands at 792 k-points) on 16 vCPUs, summing to 3.6 min.", "BoltzTraP2, band interpolation and Boltzmann transport, 4 runs (12 atoms, 8 bands): from 5 s (54 irreducible k-points) to 9 s (792 irreducible k-points) on 4 vCPUs (Intel Xeon), summing to 27 s.", "Together these used 60 vCPU-minutes."]}}